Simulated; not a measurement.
{"property": "core-level binding energies and their shifts (XPS)", "surface": "bare Cu(111)", "species": "What this step leaves on the surface.", "step": "Dissociative adsorption, on bare Cu(111): BCl₃ dissociates at its bond to Cl", "equation": "BCl₃ → BCl₂* + Cl*", "notation": "A star marks what is bound to the surface.", "molecules": ["BCl₃, boron trichloride"], "structure_from": "r²SCAN+rVV10 in our DFT code relaxed it, after a search with a learned potential. In that functional the step's energy is -1.12 eV, where a negative one is downhill. That doesn't show that the step occurs, and the product may have lower forms.", "series": ["Core levels after a step on several surfaces: BCl₃ dissociates at its bond to Cl, changing the surface", "Core levels after a step on bare Cu(111): MCl₃ dissociates at its bond to Cl, changing the central atom M", "Core levels after a step on bare Cu(111): BL₃ dissociates at its bond to L, changing the ligand L"], "slab": "The slab was cut from the bulk crystal, with 4 atomic layers. The lowest 2 are held at the bulk's places. Here its cell has 64 Cu, B and 3 Cl in all, on 0.88 nm², which makes 1.14 of the added species per nm².", "definition": "A binding energy is the energy that takes one electron out of that atom's core shell, with the other electrons relaxed and the nuclei held, as in the main line of an X-ray photoelectron spectrum (XPS). It counts from the Fermi level. For a shift from a gas, the clean face's work function is added. A shift is this line less the other, so that a positive one is a higher binding energy. Its initial-state part is the change in the depth of the shell's Kohn–Sham level without a hole, and its final-state part is the rest, which is negative where the hole is better screened. Satellites, multiplets and vibrations are left out.", "method": "Plane-wave PAW DFT in VASP 6.6.1, in r²SCAN, RPBE and PBEsol, all on that one structure, with a cutoff of 450 eV, real-space projectors, Gaussian smearing of 0.15 eV, a shifted 4×4 mesh, and the Coulomb kernel cut off across the vacuum. The PAW files are Cu, B and Cl_GW. Each energy is the difference of two self-consistent total energies, with and without the hole (ΔSCF). The hole is spherical and has no spin, and the rest of the core is frozen. The runs have no spin. The electron goes to the Fermi level. Our own classical correction, for a charge and its mirror image with the calculated dipole, takes out the repulsion of the hole's periodic images. Charges are Bader's, from critic2, and count the hole's own. They're only a rough guide to a shift, since a hole makes its atom's basin swell, and the border between two atoms of one element moves easily. So a species' gain of Bader electrons overstates what the hole draws from the slab, most of all where its atom is bonded to the surface. A bond here is a distance within about 0.4 Å of the sum of two covalent radii.", "scale": "The calculation gives only differences, so each functional is made to match one measured line of each element, which no shift depends on: B 1s at 199.98 eV in BCl3 gas (as given by Beach, 1985); Cl 2p3/2 at 207.39 eV in HCl gas (as given by Beach, 1985); Cu 2p3/2 at 932.7 eV from the Fermi level in copper (as given by the X-Ray Data Booklet).", "known_errors": "Our lab check was on faces of metals, clean and with atoms or small molecules. r²SCAN missed 19 measured shifts of the substrate's own top atoms by 0.07 eV on average, or 20% of their mean size (RPBE by 0.06 eV and PBEsol by 0.06 eV), and by 0.1 at most, and had the right sign in 15 of the 15 of 0.2 eV or more. It missed 34 binding energies by 0.20 eV on average, or 0.05% (RPBE by 0.26 eV and PBEsol by 0.27 eV), and by 0.7 at most. In a change of those from one species or surface to another it missed by 0.29 eV, or 23% of the changes' mean size. That met our own marks. It had no case like this one, with such a species on this sort of substrate, so these values' errors may be larger. On the molecules by which we chose the PAW files, r²SCAN's shifts differed on average from those of all-electron PySCF, whose whole core relaxes, by 0.10 eV for B (3%; 5 molecules; 0.12 eV in the final-state part alone), 0.09 eV for Cl (3%; 7 molecules; 0.03 eV in the final-state part alone) and 0.09 eV for Cu (16%; 3 molecules; 0.10 eV in the final-state part alone). In tests on Al, Cu or Ru, a line moved by 0.02 eV on average and 0.07 at most with the holes twice as far apart, at the same coverage (6 holes, in PBEsol); by 0.01 eV on average and 0.02 at most with a finer k-mesh (6 holes, in PBEsol); by 0.04 eV on average and 0.14 at most with a cutoff of 600 eV and exact projectors (6 holes, in r²SCAN). At the top of a tall species the holes' distance moved one by 0.11 eV. No thicker slab of a metal was tested. No shift of a surface species from a free molecule was checked against measurements, and such a one also has the error of the face's vacuum level. The lines are for this coverage, and include the field of the species in the other cells. In three PBEsol tests outside metals, a quarter of the coverage moved a line by 0.14 to 0.37 eV, or 14 to 27% of the species' change to the vacuum level. A line also depends on its structure: bonds 0.02 Å shorter moved one molecule's Hf 4f by 0.22 eV.", "substrate": {"about": "Its own lines are of a hole in a supercell of 64 atoms of the bulk crystal, at the slab's calculated lattice. The scales' crystals have lattices of their own, so even a pure metal's line can differ a little from the one that sets its scale.", "binding_energy_eV": {"Cu 2p3/2": {"r²SCAN": 932.8, "RPBE": 932.81, "PBEsol": 932.81}}, "clean_face's_work_function_eV": {"r²SCAN": 4.85, "RPBE": 4.61, "PBEsol": 4.92}, "work_function_with_the_species_in_r²SCAN_eV": 4.99}, "lines": [{"line": "B 1s", "atom": "B1", "which_is": "B in BCl2, bonded to 2 Cl, and to 3 Cu of the surface", "atoms_like_it_with_itself": 1, "bond_lengths_ang": {"Cl": [1.8, 1.82], "surface Cu": [2.12, 2.14, 2.29]}, "height_over_the_clean_face's_outermost_heavy_atom_ang": 1.7, "binding_energy_eV": {"r²SCAN": 190.24, "RPBE": 190.56, "PBEsol": 190.6}, "shifts": [{"from": "free BCl3's B bonded to 3 Cl", "eV": {"r²SCAN": -4.89, "RPBE": -4.81, "PBEsol": -4.46}, "initial-state_part_in_r²SCAN_eV": -0.89, "final-state_part_in_r²SCAN_eV": -4.0}], "in_r²SCAN": {"bader_charge_without_and_with_the_hole_e": [1.06, -0.1], "species'_gain_of_bader_electrons_with_the_hole": 1.31, "correction_for_the_hole's_images_already_included_eV": 0.0}}, {"line": "Cl 2p3/2", "atom": "Cl2", "which_is": "Cl, bonded to 3 Cu of the surface", "atoms_like_it_with_itself": 1, "bond_lengths_ang": {"surface Cu": [2.35, 2.36, 2.37]}, "height_over_the_clean_face's_outermost_heavy_atom_ang": 1.9, "binding_energy_eV": {"r²SCAN": 198.36, "RPBE": 198.42, "PBEsol": 198.43}, "shifts": [{"from": "free BCl3's Cl bonded to B", "eV": {"r²SCAN": -3.66, "RPBE": -3.75, "PBEsol": -3.51}, "initial-state_part_in_r²SCAN_eV": -0.23, "final-state_part_in_r²SCAN_eV": -3.43}], "in_r²SCAN": {"bader_charge_without_and_with_the_hole_e": [-0.54, -0.03], "species'_gain_of_bader_electrons_with_the_hole": 0.55, "correction_for_the_hole's_images_already_included_eV": -0.01}}, {"line": "Cl 2p3/2", "atom": "Cl3", "which_is": "Cl in BCl2, bonded to B, and to Cu of the surface", "atoms_like_it_with_itself": 1, "bond_lengths_ang": {"B": [1.8], "surface Cu": [2.7]}, "height_over_the_clean_face's_outermost_heavy_atom_ang": 2.8, "binding_energy_eV": {"r²SCAN": 199.09, "RPBE": 199.11, "PBEsol": 199.1}, "shifts": [{"from": "free BCl3's Cl bonded to B", "eV": {"r²SCAN": -2.93, "RPBE": -3.06, "PBEsol": -2.84}, "initial-state_part_in_r²SCAN_eV": 0.0, "final-state_part_in_r²SCAN_eV": -2.93}], "in_r²SCAN": {"bader_charge_without_and_with_the_hole_e": [-0.69, -0.07], "species'_gain_of_bader_electrons_with_the_hole": 0.71, "correction_for_the_hole's_images_already_included_eV": -0.04}}, {"line": "Cl 2p3/2", "atom": "Cl4", "which_is": "Cl in BCl2, bonded to B", "atoms_like_it_with_itself": 1, "bond_lengths_ang": {"B": [1.82]}, "height_over_the_clean_face's_outermost_heavy_atom_ang": 2.6, "binding_energy_eV": {"r²SCAN": 199.0, "RPBE": 199.02, "PBEsol": 199.02}, "shifts": [{"from": "free BCl3's Cl bonded to B", "eV": {"r²SCAN": -3.03, "RPBE": -3.15, "PBEsol": -2.93}, "initial-state_part_in_r²SCAN_eV": 0.09, "final-state_part_in_r²SCAN_eV": -3.12}], "in_r²SCAN": {"bader_charge_without_and_with_the_hole_e": [-0.66, -0.07], "species'_gain_of_bader_electrons_with_the_hole": 0.68, "correction_for_the_hole's_images_already_included_eV": -0.03}}, {"line": "Cu 2p3/2", "atom": "Cu5", "which_is": "surface Cu bonded to 9 Cu, and to B and Cl of the species", "atoms_like_it_with_itself": 1, "bond_lengths_ang": {"Cu": "2.45 to 2.56", "species B": [2.29], "species Cl": [2.7]}, "height_over_the_clean_face's_outermost_heavy_atom_ang": 0.1, "binding_energy_eV": {"r²SCAN": 932.69, "RPBE": 932.69, "PBEsol": 932.7}, "shifts": [{"from": "the substrate's own line", "eV": {"r²SCAN": -0.11, "RPBE": -0.12, "PBEsol": -0.11}, "initial-state_part_in_r²SCAN_eV": -0.14, "final-state_part_in_r²SCAN_eV": 0.03}], "in_r²SCAN": {"bader_charge_without_and_with_the_hole_e": [0.13, 0.63], "correction_for_the_hole's_images_already_included_eV": 0.0}}, {"line": "Cu 2p3/2", "atom": "Cu6", "which_is": "surface Cu bonded to 9 Cu, and to Cl of the species", "atoms_like_it_with_itself": 3, "bond_lengths_ang": {"Cu": "2.45 to 2.62", "species Cl": [2.35]}, "height_over_the_clean_face's_outermost_heavy_atom_ang": 0.0, "binding_energy_eV": {"r²SCAN": 932.59, "RPBE": 932.59, "PBEsol": 932.59}, "shifts": [{"from": "the substrate's own line", "eV": {"r²SCAN": -0.21, "RPBE": -0.22, "PBEsol": -0.22}, "initial-state_part_in_r²SCAN_eV": -0.35, "final-state_part_in_r²SCAN_eV": 0.14}], "in_r²SCAN": {"bader_charge_without_and_with_the_hole_e": [0.14, 0.64], "correction_for_the_hole's_images_already_included_eV": 0.0}}, {"line": "Cu 2p3/2", "atom": "Cu7", "which_is": "surface Cu bonded to 9 Cu, and to B of the species", "atoms_like_it_with_itself": 2, "bond_lengths_ang": {"Cu": "2.45 to 2.57", "species B": [2.14]}, "height_over_the_clean_face's_outermost_heavy_atom_ang": 0.0, "binding_energy_eV": {"r²SCAN": 932.96, "RPBE": 932.95, "PBEsol": 932.95}, "shifts": [{"from": "the substrate's own line", "eV": {"r²SCAN": 0.16, "RPBE": 0.14, "PBEsol": 0.14}, "initial-state_part_in_r²SCAN_eV": 0.19, "final-state_part_in_r²SCAN_eV": -0.03}], "in_r²SCAN": {"bader_charge_without_and_with_the_hole_e": [0.01, 0.49], "range_of_the_like_atoms'_initial-state_shifts_from_this_one_eV": [0.0, 0.07], "correction_for_the_hole's_images_already_included_eV": 0.0}}], "agreement_of_the_functionals": {"shifts_whose_sign_they_agree_on": 7, "shifts_whose_sign_they_disagree_on": 0, "their_mean_span": "0.16 eV, or 8% of the shifts' mean size"}, "clean_face's_top_atoms'_binding_energies_in_r²SCAN_eV": ["Cu bonded to 9 Cu, 0.0 Å deep: 932.48", "Cu bonded to 12 Cu, 2.0 Å deep: 932.77"], "structure": {"about": "In Å, with z along the outward normal. The atoms with lines are numbered, and the rest of the species and the slab's nearest atoms follow.", "cell_ang": [[10.07, 0.0, 0.0], [-5.035, 8.721, 0.0], [0.0, 0.0, 19.0]], "atoms": ["B1 0.00 0.00 0.00", "Cl2 -2.31 -4.30 0.18", "Cl3 1.22 0.73 1.10", "Cl4 -1.35 -0.80 0.92", "Cu5 1.44 0.79 -1.59", "Cu6 -2.30 -5.78 -1.64", "Cu7 0.24 -1.34 -1.64", "Cu -1.03 0.84 -1.65", "Cu -3.62 -3.52 -1.62", "Cu -1.00 -3.53 -1.64", "Cu -2.33 -7.18 -3.66", "Cu -1.04 -7.92 -1.69", "Cu 2.74 -1.38 -1.69", "Cu 0.19 -2.81 -3.68", "Cu 1.47 -0.63 -3.72", "Cu -3.56 -4.99 -3.69", "Cu 1.49 -3.55 -1.68", "Cu -1.05 -5.00 -3.70", "Cu -1.05 -0.64 -3.71", "Cu 0.24 -5.74 -1.70", "Cu 0.17 3.01 -1.71", "Cu 0.22 1.54 -3.72", "Cu -2.33 -1.33 -1.66", "Cu 0.20 -7.18 -3.72", "Cu 2.73 -2.82 -3.73", "Cu -2.30 -2.82 -3.68"]}, "run_times": ["the ground state of a slab in VASP, in PBEsol and then RPBE and then r²SCAN (68 atoms): 1,448 s on 16 vCPUs (AMD EPYC).", "a core hole of a slab in VASP, in PBEsol and then RPBE and then r²SCAN, 7 runs (68 atoms): 1,294 to 2,372 s each on 16 vCPUs (AMD EPYC, Intel Xeon)."]}